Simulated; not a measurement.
{"formula": "Ti4GaSnN2", "space_group": "P-6m2", "property": "electric field gradients and quadrupole couplings", "method": {"name": "r²SCAN", "program": "dft", "known_error": "In our tests on 74 crystals, 83 quadrupole couplings of various elements lay typically 10% from the measured ones, and within 25% four times in five, though small ones can be far off."}, "notes": ["The gradients are for atoms at rest. Vzz is the tensor's principal value of largest size. A coupling is the size of eQVzz/h, for the isotope's tabulated quadrupole moment Q (Stone, IAEA, INDC(NDS)-0833, 2021). A site's number counts its element's sites in the structure's order.", "Spin–orbit coupling is left out, which can move the gradients at and beside Sn. In our tests it moved some heavy elements' by next to nothing, and Bi's in Bi₂Se₃ by over half."], "caution": "Some of these results are doubtful; see the notes after them.", "values": {"sites": {"Ti1": {"Vzz_1e21_V_per_m2": 0.98, "asymmetry": 0.0, "isotope": "49Ti", "quadrupole_coupling_size_MHz": 5.87, "highest_NQR_line_MHz": 1.26}, "Ti2": {"Vzz_1e21_V_per_m2": 0.71, "asymmetry": 0.0, "isotope": "49Ti", "quadrupole_coupling_size_MHz": 4.23, "highest_NQR_line_MHz": 0.907}, "Ga": {"Vzz_1e21_V_per_m2": -15.0, "asymmetry": 0.0, "Vzz_axis": "along c", "isotope": "69Ga", "quadrupole_coupling_size_MHz": 62.0, "highest_NQR_line_MHz": 31.0}, "Sn": {"Vzz_1e21_V_per_m2": -26.0, "asymmetry": 0.0}, "N": {"Vzz_1e21_V_per_m2": 0.09, "asymmetry": 0.0, "isotope": "14N", "quadrupole_coupling_size_MHz": 0.043, "highest_NQR_line_MHz": 0.033}}}, "structure": {"cell": {"a": 3.047, "c": 13.513}, "sites": [["Ti", "2g", 0, 0, 0.3279], ["Ti", "2h", "1/3", "2/3", 0.159], ["Ga", "1a", 0, 0, 0], ["Sn", "1d", "1/3", "2/3", 0.5], ["N", "2i", "2/3", "1/3", 0.2421]], "relaxed_in": "r²SCAN", "starting_structure": "a calculated one from the Open Quantum Materials Database"}, "ground_state": {"method": "r²SCAN", "program": "dft", "energy_above_hull_meV_per_atom": 24, "magnetic_order": "none"}, "notes_on_the_results": {"notes": ["By Löwdin's projections, Ga's p orbital along the axis of Vzz holds 1.09 electrons, and the two across it 0.67 each on average. These counts move charge from anions to cations, so they compare only between sites with like neighbours, and to about 0.03 electron. In our tests such counts followed large changes of a gradient, but not always those of about 10%.", "At Ti1, Ti2, Sn and N, a coarser mesh of k-points may change the gradient by up to a quarter, or by 0.04 × 10²¹ V/m² where it is small."]}, "run_times": {"this_property": ["r²SCAN single point with electric field gradients (8 atoms, 4,374 k-points): 19 s on 16 vCPUs (AMD EPYC).", "r²SCAN single point with electric field gradients (8 atoms, 2,205 k-points): 33 s on 4 vCPUs (AMD EPYC).", "r²SCAN single point (8 atoms, 1,024 k-points): 29 s on 4 vCPUs (AMD EPYC).", "Together these used 9.2 vCPU-minutes."]}}